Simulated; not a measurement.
{"formula": "CaMgIn2Cl6", "space_group": "R-3", "property": "relaxed structure and formation energy", "method": {"name": "r²SCAN+rVV10", "program": "dft"}, "notes": ["A learned potential took the relaxation's first steps, and DFT finished it. No distortion of lower symmetry was looked for, except any that an order of spins or orbitals brings, so the crystal may be unstable against one.", "The hull is built from a list of measured and predicted phases of these elements, in the same method. Most of those were relaxed by a learned potential and then loosely by DFT, which in a few left the potential's cell as it was.", "The formation energy is relative to fcc Ca, hcp Mg, fcc In and Cl₂ molecules.", "Our list of phases has no other structure of this formula, so none was compared.", "The gap of a halide in r²SCAN+rVV10 is typically 25 to 35% too narrow, by our tests."], "caution": "Some of these results are doubtful; see the notes after them.", "structure": {"cell": {"a": 7.302, "c": 17.171}, "sites": [["Ca", "3a", 0, 0, 0], ["Mg", "3b", 0, 0, 0.5], ["In", "6c", 0, 0, 0.2637], ["Cl", "18f", 0.0206, 0.4463, 0.2502]], "relaxed_in": "r²SCAN+rVV10", "before_relaxation": {"source": "a calculated one from the Alexandria database", "space_group": "R3", "cell": {"a": 7.359, "c": 17.867}, "sites": [["Ca", "3a", 0, 0, 0], ["Mg", "3a", 0, 0, 0.4997], ["In", "3a", 0, 0, 0.2327], ["In", "3a", 0, 0, 0.7265], ["Cl", "9b", 0.0217, 0.5726, 0.2522], ["Cl", "9b", 0.1094, 0.3426, 0.0902]]}}, "values": {"formation_energy_eV_per_atom": -1.893, "energy_above_hull_meV_per_atom": 24, "cohesive_energy_eV_per_atom": 3.61, "band_gap_eV": 3.84, "gap_is_direct": true, "least_direct_gap_eV": 3.84, "density_g_per_cm3": 3.18, "volume_Å3_per_atom": 26.43, "magnetic_order": "none", "dimensions_of_bonding": 3, "is_polar": false, "nearest_neighbours_Å": {"Mg–Cl": 2.49, "Ca–Cl": 2.7, "In–Cl": 3.19}, "neighbours": {"Ca": "6 Cl at 2.70 Å [CaCl₆ octahedron, angles 85 to 95°]", "Mg": "6 Cl at 2.49 Å [MgCl₆ octahedron]", "In": "6 Cl (3 at 3.19 and 3 at 3.32 Å) [3 more Cl at 3.85 Å]", "Cl": "1 Mg at 2.49 Å, 1 Ca at 2.70 Å and 2 In at 3.19 and 3.32 Å"}, "lowest_mixture_of_other_formulas": [{"formula": "MgInCl3", "space_group": "Pnma", "share_of_atoms": 0.5, "formation_energy_eV_per_atom": -1.744, "structure_is_by_analogy": true}, {"formula": "CaCl2", "space_group": "Pbca", "share_of_atoms": 0.3, "formation_energy_eV_per_atom": -2.808, "structure_is_by_analogy": true}, {"formula": "In7Cl9", "space_group": "Pa-3", "share_of_atoms": 0.178, "formation_energy_eV_per_atom": -1.137, "structure_is_from": "the Materials Project"}, {"formula": "In", "share_of_atoms": 0.022}], "energy_above_that_mixture_meV_per_atom": 24}, "notes_on_the_results": {"notes": ["The crystal's relaxation moved far from the starting structure.", "The crystal's relaxation began in space group R3 with 10 atoms in the primitive cell, and ended within 0.03 Å of the higher symmetry of space group R-3.", "Through its 6 Cl, Ca shares edges with 6 In, and corners with 6 Mg. Through its 6 Cl, Mg shares faces with 2 In, and corners with 6 Ca and 6 In. Through its 6 Cl, In shares a face with 1 Mg, edges with 3 Ca and 3 In, and corners with 3 Mg.", "The CaCl₂ in the mixture lies 10 meV per atom below a measured form, which is in space group Pnnm (COD 1011280).", "No moments survive from a start with parallel spins.", "The band gap is direct, at the zone-boundary point k = (0, 0.5, 1). Here k is in the reciprocal axes of the conventional cell."], "on_the_method": {"known_error": "On compounds with a large volume per atom in our tests, it missed measured formation enthalpies by 0.06 eV per atom and volumes by 1.7% on average. Its competing phases and elements may have used any of our builds. Put on one zero, their energies agreed within 0.13 meV per atom in nine of ten, but about one magnetic run in fifty ended in another state."}}, "run_times": {"relaxation_and_ground_state": ["The learned potential PET-MAD, first guess at the structure, which DFT may not use (10 atoms): 12 s on 4 vCPUs (Intel Xeon).", "r²SCAN+rVV10 single point (10 atoms, 50 k-points, spin-polarised): 16 s on 4 vCPUs (Intel Xeon).", "r²SCAN+rVV10 relaxation, 2 runs (10 atoms): 4 s (162 k-points, 2 steps) and 18 s (50 k-points, 9 steps) on 16 vCPUs.", "r²SCAN+rVV10 single point with band energies, 2 runs (10 atoms, 50 k-points): 9 s (bands at 8 k-points) and 21 s (bands at 41 k-points) on 4 vCPUs (Intel Xeon).", "Together these used 9.7 vCPU-minutes."]}}